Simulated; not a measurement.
{"formula": "Y2ZrNi2", "space_group": "Immm", "property": "electric field gradients and quadrupole couplings", "method": {"name": "r²SCAN", "program": "our DFT code", "known_error": "In our tests on 74 crystals, 83 quadrupole couplings of various elements lay typically 10% from the measured ones, and within 25% four times in five, though small ones can be far off."}, "notes": ["The gradients are for atoms at rest. Vzz is the tensor's principal value of largest size. A coupling is the size of eQVzz/h, for the isotope's tabulated quadrupole moment Q (Stone, IAEA, INDC(NDS)-0833, 2021).", "The gradient at Ni is less sure than the known error says. In our repeats of gradients over 0.3 × 10²¹ V/m² that passed our other checks, our DFT code's and VASP's sizes differed by over a quarter at 17 of 48 sites of Ni and 12 of 44 of Ir, against 4% of all others."], "caution": "Some of these results are doubtful; see the notes after them.", "structure": {"cell": {"a": 3.682, "b": 6.038, "c": 9.429}, "sites": [["Y", "4i", 0, 0, 0.3011], ["Zr", "2b", 0, 0.5, 0.5], ["Ni", "4g", 0, 0.2944, 0]], "relaxed_in": "r²SCAN", "starting_structure": "a calculated one from the Alexandria database"}, "values": {"sites": {"Y": {"Vzz_1e21_V_per_m2": -1.21, "asymmetry": 0.32}, "Zr": {"Vzz_1e21_V_per_m2": 7.42, "asymmetry": 0.39, "isotope": "91Zr", "quadrupole_coupling_size_MHz": 31.6, "highest_NQR_line_MHz": 9.2}, "Ni": {"Vzz_1e21_V_per_m2": 5.23, "asymmetry": 0.93, "Vzz_axis": "along a", "isotope": "61Ni", "quadrupole_coupling_size_MHz": 20.5, "highest_NQR_line_MHz": 11.6}}}, "ground_state": {"method": "r²SCAN", "program": "our DFT code", "energy_above_hull_meV_per_atom": 63, "magnetic_order": "none"}, "notes_on_the_results": {"notes": ["By Löwdin's projections, Ni's d orbitals hold 8.87 electrons, and dxy + dx²−y² − (dxz + dyz)/2 − dz² is +0.02, with z along the axis of Vzz. These counts move charge from anions to cations, so they compare only between sites with like neighbours, and to about 0.03 electron. A positive imbalance makes Vzz more positive, but uneven p orbitals, which aren't counted, often outweigh it.", "At Y and Zr, a coarser mesh of k-points may change the gradient by up to a quarter, or by 0.04 × 10²¹ V/m² where it is small.", "Where the asymmetry is near 1, Vzz's sign and axis say little."]}, "run_times": {"this_property": ["Our DFT code, r²SCAN single point with electric field gradients (5 atoms, 4,320 k-points): 15 s on 16 vCPUs (AMD EPYC).", "Our DFT code, r²SCAN single point with electric field gradients (5 atoms, 1,944 k-points): 26 s on 4 vCPUs (AMD EPYC).", "Our DFT code, r²SCAN single point (5 atoms, 864 k-points): 23 s on 4 vCPUs (AMD EPYC).", "Together these used 7.3 vCPU-minutes."]}}